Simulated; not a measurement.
{"title": "Selective deposition: binding and first reactions of RuO₄ [ruthenium tetroxide] on Si₀.₅Ge₀.₅(100)-(2×1), with one H on each dimer atom", "notation": "A star marks what is bound to the surface. ·H marks a molecule or ligand that has taken up a hydrogen.", "series": [{"series": "Selective deposition: RuO₄ [ruthenium tetroxide] on each surface", "what_changes": "the surface"}, {"series": "Selective deposition: each precursor on Si₀.₅Ge₀.₅(100)-(2×1), with one H on each dimer atom", "what_changes": "the precursor"}], "method": {"slab": "The slab was cut from the bulk crystal, with 7 atomic layers and an H-capped back. The lowest 2 layers and their H are held. For this record DFT relaxed all but the 32 held atoms of the slab's 80 (Ge₂₈Si₂₈H₂₄), in a periodic cell of 11.07 by 11.07 Å at 90° (1.22 nm²) that is 27.5 Å high.", "dft": "Plane-wave PAW DFT, with a cutoff of 540 eV (around which the plane waves fade out), a 2×2 mesh of k-points shifted from Γ by 0.5 and 0.5 of a step, Gaussian smearing of 0.01 eV and a dipole correction. Each gas is one molecule in a box, at the same cutoff. Structures were converged on r²SCAN+rVV10's own forces, to 0.03 eV/Å unless a doubt says otherwise, by our optimiser, in which a learned potential only chooses the next point. Each energy is then a single point with a search for lower electronic states, magnetic ones included. The values in HSE06-D3(BJ), optB88-vdW and rev-vdW-DF2 are such single points on r²SCAN+rVV10's structures, and not those methods' own minima or saddles. ωB97M-V was run only where r²SCAN+rVV10 gives the slab a gap of over 1.2 eV in all the states concerned.", "search_for_poses": "Poses of the whole molecule were proposed by the learned potential PET-MAD-S 1.6.0 and another learned potential, from 208 starts and by brief heating. DFT relaxed 10 of the lowest. The bound state is the lowest that stayed whole, of those and of the reactions' own starts, and a lower one may exist.", "search_for_reactions": "The sorts of reaction were chosen by rule, from the molecule's groups and the face's sites. Each was searched with the potential PET-MAD (PET-MAD-S 1.6, learned from r²SCAN without spin), with D3(BJ) added, from many docked starts at a few sites of each kind and from the lowest poses, by climbing from half-made bonds and by driving them. A second search with a learned potential proposed further paths. DFT followed the likeliest paths of the likeliest sorts, going by their tops and by how firmly their products are held. A product is its own path's, and a lower one may lie at another site. A saddle has a negative curvature in DFT, and was followed down on both sides. No barrier was searched for between the gas, the bound state and a path's own start. A lower path, or another reaction altogether, may exist.", "warnings": "The optimiser's points go through the program's interface for dynamics, which can warn of a trajectory's energy whenever the search jumps to an unrelated structure. A real change of electronic state at a given structure shows against its single point, and is then listed as a doubt.", "states": "All of these are r²SCAN+rVV10's, unless a key names another method. An atom's number is its place in the cell, and a bonded neighbour is any atom within about 1.3 times the sum of the covalent radii, which at a saddle can be a mere contact. Energies count from the surface before the step, with any arriving gas far away. An imaginary wavenumber is from DFT's curvature along a direction that the optimiser's model gave, so its size is a lower limit. Bader's charges are left out where their basins were doubtful, and on a slab with covalent bonds between like atoms, where their signs can mislead. Löwdin's are on another scale, and are too positive by the electrons that their orbitals miss, as their mean shows. Atoms' moments are Hirshfeld's. A slab's gap and edges are those of the whole thin slab at its k-points, surface states and underside included, so they aren't the material's own. Those points omit Γ, so they can overstate even the slab's gap, and serve only to compare states. Where a molecule has no bound empty level, its LUMO is a state of its box. The dipole is the whole cell's, and is positive where its positive end is on top. Lists of vibrations hold the other atoms still, and so can give a smaller imaginary one. Positions are those of the molecule and the atoms that hold it, with the vacuum along +z."}, "known_errors": ["This method's transition states missed our check against measurements: r²SCAN+rVV10 put 18 of 19, mostly of small molecules on silicon and metals, lower against the gas than experiments do, and was off by 0.38 eV on average (76% of their mean size, or 3.7 decades in a rate at 250 °C), and rev-vdW-DF2 by 0.30 eV (59%). A second check judged r²SCAN+rVV10's mean errors by pass marks that we fixed beforehand. Its measurements are mostly of small molecules, and its desorptions mostly of weakly bound ones, near 200 K. The 55 free-energy barriers to desorption from metals were 22% off, mostly too high, which passes, but is no better than guessing one value for all (rev-vdW-DF2 was 30% off, mostly too low, and misses). Without Au and Ag r²SCAN+rVV10's error is 32%, which would miss. The 31 on bare oxides and graphite were 18% off, which passes (rev-vdW-DF2 was 29% off, and misses). The 20 prefactors of desorption were 1.5 decades off, mostly too high, which only just passes, but is no better than guessing one value for all. The 16 free-energy barriers to a first reaction on metals were 26% off, mostly too low, which misses (rev-vdW-DF2 was 26% off, mostly too low, and misses). The 14 free-energy barriers to a layer's decomposition on metals were 51% off, mostly too high, which misses, and is no better than guessing one value for all (rev-vdW-DF2 was 50% off, and misses). The worst was four times too high, in a perfect layer that left its fragments no free site, and 3 more layers gave no value. The 10 chances that a precursor reacts at a collision were 4.2 decades off, too high in 8, which misses, and is no better than guessing one value for all (rev-vdW-DF2 was 4.0 decades off, too high in 8, and misses). About half of those references are our estimates from the dose that saturates a face, whereas the calculation is for its best site. The 12 chances that H₂ or CH₄ reacts at a collision with a metal were 1.6 decades off, too high in 12, which passes (rev-vdW-DF2 was 1.0 decades off, too high in 10, and passes). The 43 full layers' densities were 27% off, which misses. On metals the outcome was right for 42 of 43 molecules that react on heating, and 18 of 27 that leave whole, which misses. Another 5 of its slowest cases hadn't ended. No rate was checked for a precursor of Mo, Ru or Hf, on a native oxide, or for any precursor on a layer.", "In r²SCAN+rVV10, 39 bound states moved by 0.02 eV on average (1% of the binding), and by 0.2 eV at most. The tops of 34 fastest reactions moved by 0.11 eV (11% of the barrier): four were lower by 0.1 to 0.5 eV, and three were higher, the worst by 0.8 and 1.2 eV. Once a slower reaction's top fell by 0.5 eV, which made it the fastest. Both searches share their potentials and their rules for sites, so they can miss the same path.", "Outside the rates, energies are electronic ones, extrapolated to no smearing, with no zero-point, thermal or entropy terms and no spin–orbit coupling. They hold for this slab and coverage, and the slab's size wasn't varied for this case.", "The face is one ideal slab, without steps, defects or impurities other than any that its description names, and it carries one such molecule in each cell.", "These are calculated steps on ideal slabs, and no forecast of whether or where a film grows, even where the methods agree. A rule that we built on such steps called 22 of 50 published cases of selective deposition rightly (44%), where always saying “no selectivity” gets 25.", "Our H-terminated SiGe(100) is taken to keep all its H, but a dimer's loss of H₂ costs only 1.7 eV on average in r²SCAN+rVV10. So a hot face has some bare dimers, whose reactions are left out, and can outweigh those that are given."], "doubts": ["The alloy is one random arrangement, with each layer half Ge and every dimer Si–Ge, whereas Ge gathers at a real face.", "Some of these results are doubtful; see the notes after them."], "binding": {"value": {"quantity": "adsorption energy, which is negative where it binds. With its sign turned it's the barrier to desorption, if none lies in the way of adsorption", "eV": {"r²SCAN+rVV10": -0.54, "HSE06-D3(BJ)": -0.55, "optB88-vdW": -0.64, "rev-vdW-DF2": -0.51}, "agreement": "The slab's 4 methods with dispersion agree on the sign, and span 0.13 eV, or 24% of r²SCAN+rVV10's value."}, "held_by": "no bond or hydrogen bond, going by distances", "shortest_distances_Å": {"its O to the face's Ge": 2.96}, "states": {"the surface alone": {"bonded_neighbours_Å": {"Ge41": "Si49 2.40, Ge36 2.43, Ge56 2.44, Ge33 2.45", "Ge46": "Si53 2.38, Ge38 2.43, Ge54 2.44, Ge33 2.46"}, "loewdin_charges_e": {"Ge41": -0.01, "Ge46": -0.01, "mean of all atoms": 0.03}, "gap_eV": {"r²SCAN+rVV10": 1.68, "HSE06-D3(BJ)": 2.07}, "band_edges_from_the_vacuum_eV": {"r²SCAN+rVV10": {"highest_filled": -5.06, "lowest_empty": -3.38}, "HSE06-D3(BJ)": {"highest_filled": -5.27, "lowest_empty": -3.2}}, "dipole_e_Å": 0.01}, "the free molecule": {"bonded_neighbours_Å": {"Ru81": "O85 1.68, O82 1.68, O84 1.68, O83 1.68", "O83": "Ru81 1.68"}, "loewdin_charges_e": {"Ru81": 1.99, "O83": -0.44, "mean of all atoms": 0.05}, "homo_lumo_gap_eV": {"r²SCAN+rVV10": 3.5, "HSE06-D3(BJ)": 4.49}}, "the bound molecule": {"bonded_neighbours_Å": {"Ge41": "Si49 2.40, Ge56 2.45, Ge36 2.45, Ge33 2.46", "Ge46": "Si53 2.39, Ge54 2.44, Ge38 2.45, Ge33 2.46", "Ru81": "O85 1.69, O84 1.69, O82 1.69, O83 1.71", "O83": "Ru81 1.71"}, "loewdin_charges_e": {"Ge41": 0.02, "Ge46": 0.02, "Ru81": 1.94, "O83": -0.52, "mean of all atoms": 0.03}, "gap_eV": {"r²SCAN+rVV10": 0.13, "HSE06-D3(BJ)": 0.28}, "dipole_e_Å": -0.33}}, "vibrations": {"method": "r²SCAN+rVV10, harmonic, with imaginary wavenumbers written as negative", "moving_atoms": "O4Ru", "zero_point_energy_less_the_reactants_eV": -0.0, "wavenumbers_per_cm": [963, 958, 948, 880, 343, 339, 333, 315, 310, 90, 59, 49, 39, 22, 12]}, "positions_Å": "Ge33 2.73 5.49 12.63; Ge36 5.53 2.78 12.37; Ge38 -0.01 8.32 12.36; Ge41 4.22 4.08 13.98; Ge46 1.29 6.98 13.95; Si49 6.09 5.07 15.11; Si53 -0.55 6.05 15.15; Ge54 2.25 8.90 15.12; Ge56 3.26 2.16 15.16; Ru81 2.96 5.67 17.75; O82 3.55 4.22 18.39; O83 2.67 5.46 16.08; O84 1.49 6.05 18.50; O85 4.08 6.91 17.98"}, "reactions": [{"sort": "addition of the face's Si–H to its oxo ligand", "equation": "Si–H* + RuO₄ → Si–(RuO₄·H)*", "reacting_bonds": {"where_the_path's_search_began": "at a SiH bonded to three Ge, with that group's own hydrogen", "bonds_to_form": ["H77–O83", "O82–Si53"], "bonds_to_break": ["Si53–H77"]}, "outcome": "One saddle was found on the path.", "values": [{"quantity": "barrier, from the bound molecule to the highest saddle", "eV": {"r²SCAN+rVV10": 0.2, "HSE06-D3(BJ)": 0.25, "optB88-vdW": 0.17, "rev-vdW-DF2": 0.13}, "agreement": "The slab's 4 methods with dispersion span 0.12 eV, or 60% of r²SCAN+rVV10's value."}, {"quantity": "energy of the highest saddle, from the reactants apart", "eV": {"r²SCAN+rVV10": -0.34, "HSE06-D3(BJ)": -0.31, "optB88-vdW": -0.47, "rev-vdW-DF2": -0.37}, "agreement": "The slab's 4 methods with dispersion agree on the sign, and span 0.16 eV, or 47% of r²SCAN+rVV10's value."}, {"quantity": "reaction energy with all the products on the surface, from the reactants apart", "eV": {"r²SCAN+rVV10": -2.94, "HSE06-D3(BJ)": -3.63, "optB88-vdW": -2.71, "rev-vdW-DF2": -2.55}, "agreement": "The slab's 4 methods with dispersion agree on the sign, and span 1.08 eV, or 37% of r²SCAN+rVV10's value."}], "notes": ["In HSE06-D3(BJ) the atoms' moments differ much from r²SCAN+rVV10's in the saddle."], "states": [{"state": "the path's start", "is": "a minimum", "energy_eV": -0.42, "lengths_Å": {"H77–O83": 2.79, "O82–Si53": 2.83, "Si53–H77": 1.49}, "bonded_neighbours_Å": {"Si53": "H77 1.49, Ge46 2.39, Ge45 2.40, Ge50 2.44", "H77": "Si53 1.49", "O82": "Ru81 1.71", "O83": "Ru81 1.69"}, "loewdin_charges_e": {"Si53": 0.26, "H77": -0.04, "O82": -0.52, "O83": -0.47, "mean of all atoms": 0.03}, "gap_eV": {"r²SCAN+rVV10": 0.11, "HSE06-D3(BJ)": 0.15}, "dipole_e_Å": -0.36}, {"state": "the saddle", "is": "a saddle", "energy_eV": -0.34, "lengths_Å": {"H77–O83": 2.21, "O82–Si53": 2.21, "Si53–H77": 1.5}, "angles_deg": {"Si53–H77–O83": 133, "H77–Si53–O82": 78}, "imaginary_wavenumber_per_cm": 109, "bonded_neighbours_Å": {"Si53": "H77 1.50, O82 2.21, Ge46 2.41, Ge50 2.44, Ge45 2.48", "H77": "Si53 1.50", "O82": "Ru81 1.75, Si53 2.21", "O83": "Ru81 1.70"}, "loewdin_charges_e": {"Si53": 0.34, "H77": -0.03, "O82": -0.56, "O83": -0.48, "mean of all atoms": 0.03}, "gap_eV": {"r²SCAN+rVV10": 0.25, "HSE06-D3(BJ)": 0.22}, "dipole_e_Å": -0.41}, {"state": "the path's end", "is": "a minimum", "energy_eV": -2.94, "lengths_Å": {"H77–O83": 0.97, "O82–Si53": 1.65, "Si53–H77": 3.0}, "bonded_neighbours_Å": {"Si53": "O82 1.65, Ge46 2.40, Ge45 2.41, Ge50 2.44", "H77": "O83 0.97", "O82": "Si53 1.65, Ru81 1.92", "O83": "H77 0.97, Ru81 1.88"}, "loewdin_charges_e": {"Si53": 0.67, "H77": 0.39, "O82": -0.72, "O83": -0.65, "mean of all atoms": 0.03}, "gap_eV": {"r²SCAN+rVV10": 0.33, "HSE06-D3(BJ)": 0.64}, "dipole_e_Å": -0.32}], "vibrations_at_its_top": {"method": "r²SCAN+rVV10, harmonic, with imaginary wavenumbers written as negative", "moving_atoms": "HGeO4RuSi", "zero_point_energy_less_the_reactants_eV": -0.02, "wavenumbers_per_cm": [2062, 966, 952, 927, 831, 761, 580, 349, 334, 318, 315, 306, 301, 285, 220, 209, 196, 131, 99, 79, 40, 29, 14, -104]}, "positions_Å": {"the saddle": "Ge45 9.65 4.28 13.85; Ge46 12.36 6.97 13.94; Ge50 8.74 7.79 15.12; Si53 10.53 6.13 15.26; H77 10.68 5.31 16.51; Ru81 11.30 7.49 18.44; O82 11.24 7.65 16.70; O83 10.92 5.84 18.65; O84 12.88 7.78 18.95; O85 10.14 8.48 19.14", "the path's end": "Ge45 9.64 4.26 13.83; Ge46 12.37 6.97 13.95; Ge50 8.75 7.82 15.13; Si53 10.48 6.09 15.14; H77 10.44 3.44 16.52; Ru81 12.40 4.64 17.10; O82 10.88 5.74 16.70; O83 11.37 3.15 16.58; O84 13.40 5.17 15.83; O85 12.71 4.61 18.75"}}, {"sort": "addition of the face's Ge–H to its oxo ligand", "equation": "Ge–H* + RuO₄ → Ge–(RuO₄·H)*", "reacting_bonds": {"where_the_path's_search_began": "at a GeH bonded to two Ge and one Si, with that group's own hydrogen", "bonds_to_form": ["H76–O83", "O82–Ge52"], "bonds_to_break": ["Ge52–H76"]}, "outcome": "One saddle was found on the path. The product has a lower form, which a learned potential found and DFT relaxed, and the way to it wasn't calculated. The reaction energy is that form's.", "values": [{"quantity": "barrier, from the bound molecule to the highest saddle", "eV": {"r²SCAN+rVV10": 0.2, "HSE06-D3(BJ)": 0.2, "optB88-vdW": 0.2, "rev-vdW-DF2": 0.15}, "agreement": "The slab's 4 methods with dispersion span 0.05 eV, or 25% of r²SCAN+rVV10's value."}, {"quantity": "energy of the highest saddle, from the reactants apart", "eV": {"r²SCAN+rVV10": -0.34, "HSE06-D3(BJ)": -0.35, "optB88-vdW": -0.44, "rev-vdW-DF2": -0.35}, "agreement": "The slab's 4 methods with dispersion agree on the sign, and span 0.10 eV, or 29% of r²SCAN+rVV10's value."}, {"quantity": "reaction energy with all the products on the surface, from the reactants apart", "eV": {"r²SCAN+rVV10": -2.47, "HSE06-D3(BJ)": -3.25, "optB88-vdW": -2.28, "rev-vdW-DF2": -2.14}, "agreement": "The slab's 4 methods with dispersion agree on the sign, and span 1.11 eV, or 45% of r²SCAN+rVV10's value."}], "states": [{"state": "the saddle", "is": "a saddle", "energy_eV": -0.34, "lengths_Å": {"H76–O83": 1.74, "O82–Ge52": 2.54, "Ge52–H76": 1.59}, "angles_deg": {"Ge52–H76–O83": 152, "H76–Ge52–O82": 66}, "imaginary_wavenumber_per_cm": 128, "bonded_neighbours_Å": {"Ge52": "H76 1.59, Si49 2.44, Ge44 2.45, Ge45 2.49", "H76": "Ge52 1.59", "O82": "Ru81 1.72", "O83": "Ru81 1.71"}, "loewdin_charges_e": {"Ge52": 0.13, "H76": 0.05, "O82": -0.53, "O83": -0.48, "mean of all atoms": 0.03}, "gap_eV": {"r²SCAN+rVV10": 0.18, "HSE06-D3(BJ)": 0.58}, "dipole_e_Å": -0.35}, {"state": "the settled product", "bonded_neighbours_Å": {"Ge52": "O82 1.83, Ge45 2.44, Ge44 2.45, Si49 2.47", "H76": "O83 0.97", "O82": "Ge52 1.83, Ru81 1.87", "O83": "H76 0.97, Ru81 1.87"}, "loewdin_charges_e": {"Ge52": 0.44, "H76": 0.41, "O82": -0.66, "O83": -0.63, "mean of all atoms": 0.03}, "gap_eV": {"r²SCAN+rVV10": 0.54, "HSE06-D3(BJ)": 1.02}, "dipole_e_Å": -0.33}]}], "other_sorts_that_were_searched": [{"sort": "a reaction in which the face's Si–Si bond parts", "equation": "RuO₄ → RuO₂* + O* + O*", "outcome": "A proposed pose had this reaction, but DFT found no way to it from the gas."}, {"sort": "a reaction in which the face's Si–Ge bond parts", "equation": "RuO₄ → RuO₄*, with new covalent bonds", "outcome": "A proposed pose had this reaction, but DFT found no way to it from the gas."}], "rates": {"about": "Rates are by transition-state theory, from each named method's energies on r²SCAN+rVV10's structures, with a value for each temperature. The spread is the range of the methods' logarithms. rev-vdW-DF2 and optB88-vdW are close kin, so their agreement shows little. Gases are ideal, with their translation, rigid rotation, symmetry number and spin. Calculated vibrations are r²SCAN+rVV10's harmonic ones, of the whole molecule and of the surface's light atoms that it engages. A small imaginary one counts as real, and any under 50 cm⁻¹ is raised to that. Estimated vibrations come from a rule of ours, which turns a gas's rigid motions into soft vibrations and is fitted to calculated ones, so their prefactors are only typical ones. On 919 calculated states, most of them outside that fit, it misses the free energy's thermal part by 12% on average (about 13-fold in a rate at 280 °C), and by far more with bulky ligands, so it's shifted to match a like calculated state where there is one. Every site is taken to cover 0.2 nm², to match the calculated one, to ignore its neighbours and to trap each molecule that strikes it while it's empty. Desorption follows from that by detailed balance. “At once” marks a constant over kT/h, about 10¹³ s⁻¹, where this theory fails and no spread is given. A reaction's rate is how fast an unreacted site is converted for good, if that were its only reaction. A product can fall back until its by-product leaves, or until a further step uses it up, which is assumed to take a second. Only the time that a site spends unreacted is counted, so a rate can exceed that step's. The rate includes the wait for a molecule, so it can't exceed the collisions, and methods that all reach that limit may still differ on the barrier. Tunnelling, other conformers and a weakly bound molecule's free gliding are left out, so the spread isn't the whole error. These are single steps on an ideal face, and not rates of growth.", "celsius": [150, 250, 350, 450], "gas_pressure_Pa": 10, "log10_collisions_with_a_site_per_second": [4.3, 4.3, 4.2, 4.2], "the_whole_molecule": {"vibrations": "calculated", "entropy_of_adsorption_J_per_mol_K_at_250_C_and_1_bar": -133, "desorption": {"log10_prefactor_per_second_at_250_C": 15.0, "arrhenius_activation_energy_eV_at_250_C": {"r²SCAN+rVV10": 0.44, "rev-vdW-DF2": 0.4, "optB88-vdW": 0.53, "HSE06-D3(BJ)": 0.45}, "log10_rate_constant_per_second": {"r²SCAN+rVV10": [9.7, 10.8, 11.4, 11.9], "rev-vdW-DF2": [10.1, 11.1, 11.7, 12.1], "optB88-vdW": [8.6, 9.8, 10.6, 11.2], "HSE06-D3(BJ)": [9.6, 10.6, 11.3, 11.8], "spread": [1.5, 1.3, 1.1, 0.9]}}, "log10_share_of_sites_taken_if_it_did_not_react": {"r²SCAN+rVV10": [-5.4, -6.5, -7.2, -7.7], "rev-vdW-DF2": [-5.8, -6.8, -7.5, -7.9], "optB88-vdW": [-4.3, -5.6, -6.4, -7.0], "HSE06-D3(BJ)": [-5.3, -6.4, -7.1, -7.6], "spread": [1.5, 1.2, 1.1, 0.9]}}, "reactions": [{"equation": "Si–H* + RuO₄ → Si–(RuO₄·H)*", "vibrations": "calculated", "over_its_transition_state_from_the_bound_molecule": {"log10_prefactor_per_second_at_250_C": 12.3, "arrhenius_activation_energy_eV_at_250_C": {"r²SCAN+rVV10": 0.19, "rev-vdW-DF2": 0.13, "optB88-vdW": 0.16, "HSE06-D3(BJ)": 0.24}, "log10_rate_constant_per_second": {"r²SCAN+rVV10": [10.0, 10.5, 10.8, 11.0], "rev-vdW-DF2": [10.8, 11.1, 11.3, 11.4], "optB88-vdW": [10.4, 10.7, 11.0, 11.2], "HSE06-D3(BJ)": [9.4, 10.0, 10.3, 10.6], "spread": [1.4, 1.1, 1.0, 0.8]}}, "log10_reverse_rate_constant_per_second": {"r²SCAN+rVV10": [-16.6, -10.9, -7.1, -4.3], "rev-vdW-DF2": [-11.7, -6.9, -3.7, -1.4], "optB88-vdW": [-12.5, -7.6, -4.3, -1.9], "HSE06-D3(BJ)": [-25.2, -17.9, -12.9, -9.3], "spread": [13.5, 11.0, 9.2, 7.9]}, "log10_chance_that_a_colliding_molecule_reacts_before_it_leaves": {"r²SCAN+rVV10": [-0.2, -0.5, -0.7, -0.9], "rev-vdW-DF2": [-0.1, -0.3, -0.6, -0.8], "optB88-vdW": [0.0, -0.1, -0.2, -0.3], "HSE06-D3(BJ)": [-0.4, -0.7, -1.0, -1.2], "spread": [0.4, 0.6, 0.8, 0.9]}, "log10_rate_per_site_per_second_if_it_were_the_only_reaction": {"r²SCAN+rVV10": [4.1, 3.8, 3.5, 3.2], "rev-vdW-DF2": [4.2, 3.9, 3.7, 3.4], "optB88-vdW": [4.3, 4.2, 4.1, 3.9], "HSE06-D3(BJ)": [3.9, 3.5, 3.2, 3.0], "spread": [0.4, 0.7, 0.9, 0.9]}}, {"equation": "Ge–H* + RuO₄ → Ge–(RuO₄·H)*", "vibrations": "calculated and estimated", "over_its_transition_state_from_the_bound_molecule": {"log10_prefactor_per_second_at_250_C": 12.1, "log10_rate_constant_per_second": {"r²SCAN+rVV10": [10.0, 10.4, 10.7, 10.9], "rev-vdW-DF2": [10.5, 10.8, 11.0, 11.2], "optB88-vdW": [10.0, 10.4, 10.7, 10.9], "HSE06-D3(BJ)": [10.0, 10.4, 10.7, 10.9], "spread": [0.5, 0.4, 0.3, 0.3]}}, "log10_rate_per_site_per_second_if_it_were_the_only_reaction": {"r²SCAN+rVV10": [4.1, 3.7, 3.4, 3.1], "rev-vdW-DF2": [4.2, 3.8, 3.4, 2.0], "optB88-vdW": [4.3, 4.2, 3.9, 2.9], "HSE06-D3(BJ)": [4.2, 3.8, 3.5, 3.2], "spread": [0.2, 0.5, 0.5, 1.2]}}]}, "notes_on_the_results": {"doubts": ["The search for poses also met a reacted state (RuO₄ → RuO₂* + O* + O*) at about -4.4 eV in r²SCAN+rVV10, below the bound molecule and every product on the surface that is given. No path to it is given, so the molecule may be held more firmly than these values and rates suggest."]}, "run_times": ["placing of the adsorbate's starts, by geometry alone: 2 s on 4 vCPUs (AMD EPYC).", "relaxations with a learned potential, and not DFT, 2 runs (85 atoms): 2 to 16 s each on one shared H100.", "anneals by molecular dynamics, and relaxations with a learned potential, and not DFT, 6 runs (85 atoms): 28 to 65 s each on one shared H100.", "search for poses with the learned potential PET-MAD-S 1.6.0 and D3 (85 atoms): 986 s on 16 vCPUs (AMD EPYC).", "r²SCAN+rVV10 relaxation, with the learned potential PET-MAD choosing the steps, 23 runs (80 to 85 atoms): 44 to 1,689 s each on 16 vCPUs (AMD EPYC, Intel Xeon).", "r²SCAN+rVV10 single point, with a search for lower electronic states, 25 runs (80 to 85 atoms): 87 to 1,552 s each on 16 vCPUs (AMD EPYC, Intel Xeon).", "r²SCAN+rVV10 relaxation of a molecule in the DFT code, with the learned potential PET-MAD choosing the steps (5 atoms): 27 s on 8 vCPUs (AMD EPYC).", "r²SCAN+rVV10 single point of a molecule in the DFT code, with a search for lower electronic states (5 atoms): 35 s on 8 vCPUs (AMD EPYC).", "search for the step's paths with the learned potential PET-MAD and D3(BJ), 2 runs (85 atoms): 1,770 to 3,595 s each on 16 vCPUs (AMD EPYC, Intel Xeon).", "first guesses at the step's saddles with the learned potential PET-MAD and D3(BJ), 2 runs (85 atoms): 284 to 346 s each on 16 vCPUs (AMD EPYC).", "searches for saddles and their ends with a learned potential, and not DFT, 6 runs (85 atoms): 23 to 456 s each on one shared H100.", "turning groups about their bonds, with no energies, 2 runs: 2 to 3 s each on 4 vCPUs (Intel Xeon).", "checks of the proposed structures with the learned potential PET-MAD and D3(BJ), 2 runs (85 atoms): 96 to 1,342 s each on 8 vCPUs (AMD EPYC).", "r²SCAN+rVV10 search for saddles and their ends in the DFT code, with the learned potential PET-MAD choosing the steps, 5 runs (85 atoms): 1,707 to 7,097 s each on 32 vCPUs (AMD EPYC, Intel Xeon).", "r²SCAN+rVV10 search for saddles and their ends in the DFT code, with the learned potential PET-MAD choosing the steps, 6 runs (85 atoms): 789 to 24,146 s each on 16 vCPUs (AMD EPYC, Intel Xeon).", "rev-vdW-DF2 single point of a molecule in the DFT code, with a search for lower electronic states (5 atoms): 14 s on 8 vCPUs (AMD EPYC).", "optB88-vdW single point of a molecule in the DFT code, with a search for lower electronic states (5 atoms): 13 s on 8 vCPUs (AMD EPYC).", "HSE06-D3(BJ) single point of a molecule in the DFT code, with a search for lower electronic states (5 atoms): 16 s on 8 vCPUs (AMD EPYC).", "rev-vdW-DF2 single point, with a search for lower electronic states, 5 runs (80 to 85 atoms): 96 to 383 s each on 16 vCPUs (AMD EPYC, Intel Xeon).", "optB88-vdW single point, with a search for lower electronic states, 5 runs (80 to 85 atoms): 62 to 388 s each on 16 vCPUs (AMD EPYC, Intel Xeon).", "HSE06-D3(BJ) single point, with a search for lower electronic states, 5 runs (80 to 85 atoms): 703 to 2,031 s each on 16 vCPUs (AMD EPYC, Intel Xeon).", "rev-vdW-DF2 single points on 3 structures in the DFT code, with a search for lower electronic states, 3 runs (85 atoms): 668 to 1,435 s each on 16 vCPUs (Intel Xeon).", "optB88-vdW single points on 3 structures in the DFT code, with a search for lower electronic states, 3 runs (85 atoms): 727 to 1,294 s each on 16 vCPUs (AMD EPYC, Intel Xeon).", "HSE06-D3(BJ) single points on 3 structures in the DFT code, with a search for lower electronic states (85 atoms): 6,369 s on 16 vCPUs (Intel Xeon).", "a run of the DFT code that needed more memory, 2 runs (85 atoms): 4,954 to 6,322 s each on 16 vCPUs (AMD EPYC, Intel Xeon).", "HSE06-D3(BJ) single points on 3 structures in the DFT code, with a search for lower electronic states, 2 runs (85 atoms): 5,515 to 6,352 s each on 32 vCPUs (Intel Xeon).", "r²SCAN+rVV10 force constants by finite differences in the DFT code, 8 runs (80 to 85 atoms): 362 to 2,046 s each on 16 vCPUs (AMD EPYC, Intel Xeon).", "r²SCAN+rVV10 force constants by finite differences in the DFT code (5 atoms): 96 s on 8 vCPUs (AMD EPYC)."]}